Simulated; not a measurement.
{"formula": "ZnInGaO4", "space_group": "R3m", "property": "point defect", "of": {"defect": "Y on Ga's site"}, "method": {"name": "HSE06 supercell at one k-point, with the atoms relaxed from where r²SCAN left them after a search in PBEsol, and corrected for its size, with r²SCAN's changes of energy in a larger supercell of 175 atoms", "program": "VASP 6.6.1, with our DFT code for the band gap and the permittivities, and pydefect 0.10.1 for the correction", "known_error": "This sort of defect wasn't checked systematically, but donors' levels deeper than 0.1 eV were 0.3 eV from measured ones on average, and anion vacancies' 0.5 eV; those tests had no larger supercell and no relaxation in the hybrid. This method failed a later check on impurities of many sorts, though it would have passed without the cases in Ge. It missed 11 of 52 measured levels, and we allowed at most a fifth. With each missed one put at a band edge, it was off by 17% of the gap on average, and a guess of mid-gap by 24%. That leaves out 54 more, which it hadn't settled or hadn't been run for. Of the 33 in hosts other than Ge it missed 2, and was off by 9%, against that guess's 24%."}, "notes": ["Charges from +2 to −2 were calculated, in a supercell of 63 atoms whose images lie 9.9 Å apart. There, at one mean-value k-point, away from Γ, VASP relaxed 21 defect structures with PBEsol, and then, with r²SCAN, the best at each charge that the defect held. A relaxation stops, often at its first step in the second functional, once it is predicted to gain under 4 meV more in the first or 8 meV in the second, and that gain is counted. One that runs out of steps may have up to 50 meV left. The size correction (after Kumagai and Oba) uses a static permittivity of 9.4 to 13.0 by axis.", "An electron that might trap itself beside it wasn't sought. Only the nearest neighbours are listed, so longer bonds may be left out.", "The remaining notes are on the crystal's structure and ground state.", "The gap of an oxide of Zn, Cd, In or tetravalent Sn in r²SCAN is often half the real one."], "caution": "Some of these results are doubtful; see the notes after them.", "structure": {"cell": {"a": 3.311, "c": 25.764}, "sites": [["Zn", "3a", 0, 0, 0], ["In", "3a", 0, 0, 0.2157], ["Ga", "3a", 0, 0, 0.4316], ["O", "3a", 0, 0, 0.0977], ["O", "3a", 0, 0, 0.3553], ["O", "3a", 0, 0, 0.5074], ["O", "3a", 0, 0, 0.9235]], "relaxed_in": "r²SCAN", "starting_structure": "a calculated one from the Materials Project"}, "values": {"host_band_gap_eV": 3.03, "stable_charges": [0], "further_charges_may_be_stable": true, "transition_levels": []}, "ground_state": {"method": "r²SCAN", "program": "our DFT code", "energy_above_hull_meV_per_atom": 22, "magnetic_order": "none"}, "notes_on_the_results": {"notes": ["VASP then relaxed the perfect cell and three of the defect's structures in HSE06, on the same lattice. The perfect cell's atoms moved by up to 0.02 Å, which gained 0.02 eV, and the defect's structures were given the same moves beforehand. The valence-band top is the perfect cell's highest level, moved by r²SCAN's step from its k-point to the true top. The gap of 3.03 eV is HSE06's by our DFT code on r²SCAN's structure, plus the 0.02 eV by which relaxing widened it at the cell's k-point.", "The study in r²SCAN has these doubts. A hole traps itself beside it by 0.26 eV, and in the perfect crystal by perhaps 0.25 eV, so the defect hardly binds it, and the energy and levels at a charge of +1 aren't counted. The hybrid started only from its structures, so a level beside a charge of +1 isn't settled here either.", "With r²SCAN, VASP also relaxed the states that are stable or nearly so in a larger supercell, of 175 atoms whose images lie 12.8 Å apart, and corrected them likewise. That changed their energies by −0.05 eV at +1 and −0.13 eV at 0. HSE06 wasn't run in that cell, and its energies at those charges are given the same changes.", "The defect is neutral at every Fermi level, with no level found in the gap. No positive state was found to be stable in the gap (though the crossing (+1/0) lies only 0.12 eV inside the valence band). No negative state was found to be stable in the gap.", "Counting from the valence-band top, the study from r²SCAN's energies, in HSE06's gap of 3.01 eV on r²SCAN's structure, has (+1/0) at 0.26 eV. That study's energy at a charge of +1 isn't plain r²SCAN's, whose self-interaction tends to spread a carrier. The trapped hole's energy is taken from its orbital, as calculated in the same structure without that carrier. Not all of that study's levels are settled.", "At a charge of 0, it has 5 O at 2.10 to 2.18 Å, where Ga had 5 O at 1.91 to 1.97 Å.", "The defect's own relaxation in HSE06 gained 0.06 eV at +2, 0.02 eV at +1 and 0.03 eV at 0.", "HSE06 often makes so wide a gap too narrow, by a few tenths of an eV or, in the widest, by over 2 eV, so levels may lie further from one edge or both than is given, and one just inside the true gap may be missed.", "The functionals r²SCAN and HSE06 agree that this defect stays neutral, with no donor or acceptor level. Further charges may be stable in HSE06. The defect has no settled list of charges in DD-RSH-CAM. No level has a value in two of them. These results aren't independent: each hybrid starts from r²SCAN's structures and spins and tries no other charge, and r²SCAN takes HSE06's band edges.", "Across a series of dopants on Ga's site in this crystal, r²SCAN and HSE06 agree on the trend of the levels that both give as values. Among 9 dopants, 36 pairs of those levels have the same charges and lie at least 5% of the gap apart in some functional, and both put 36 of these pairs in the same order. That leaves out any level that one of them doesn't settle, on which they may agree less. On whether a dopant can turn positive, negative, both or neither anywhere in the gap, they agree for 14 of the 14 whose stable charges both give. DD-RSH-CAM has too few of those levels to be compared."]}, "run_times": {"this_property": ["Our DFT code, r²SCAN single point (7 atoms, 121 k-points): 4 s on 4 vCPUs (AMD EPYC).", "Our DFT code, HSE06 single point with band energies (7 atoms, 121 k-points, bands at 3 k-points): 31 s on 16 vCPUs (AMD EPYC).", "Our DFT code, r²SCAN single point with band energies (7 atoms, 432 k-points, bands at 4 k-points): 5 s on 4 vCPUs (AMD EPYC).", "Our DFT code, r²SCAN DFPT Γ-point phonons, permittivity and Born charges with their ground state (7 atoms, 256 k-points, further k-points of its own for the field's response): 15 s on 16 vCPUs (AMD EPYC).", "pydefect, finite-size charge corrections, 26 runs: 1 to 5 s each on 4 vCPUs (AMD EPYC), summing to 58 s.", "Its runs, timed or not, include those on the perfect crystal, and the semilocal search for the defect's structures."]}}